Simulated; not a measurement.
{"formula": "Sr2Nb2O7", "space_group": "Cmc2_1", "property": "the electronic and static permittivities, Born charges and optical vibrations at Γ", "method": {"name": "a repeat of the dielectric response, starting from the crystal as relaxed in r²SCAN", "program": "VASP 6.6.1", "the_first_calculation_was_run_in": "r²SCAN", "as_run": ["The repeat took the electronic permittivity from our DFT code, so it doesn't test that."], "by_quantity": ["static permittivity: r²SCAN; with our DFT code's ε∞"], "the_first_calculation_in_general": "Perturbation theory gives the electronic permittivity and, except in most magnets, the Born charges. Where it can't take the ground state's functional, another stands in. Harmonic vibrations give the ions' part. Against measurements, r²SCAN's electronic permittivity was typically 5% off (HSE06's 2%), at worst 31% high or 66% low, and the top frequency 3%. Across 120 crystals, r²SCAN's static permittivity was typically 4% off below 20, and 21% above. Our DFT code gives the electrons' response and force constants. A repeat uses VASP. Our own scripts take slopes where runs give only forces or Berry phases, impose symmetry and sum rules, find the modes, and apply Gonze and Lee's formulas."}, "notes": ["The repeat took the electronic permittivity from our DFT code, so it doesn't test that."], "structure": {"cell": {"a": 3.961, "b": 26.878, "c": 5.736}, "sites": [["Sr", "4a", 0, 0.0515, 0], ["Sr", "4a", 0, 0.2078, 0.4339], ["Nb", "4a", 0, 0.3383, 0.4677], ["Nb", "4a", 0, 0.4418, 0.9989], ["O", "4a", 0, 0.0486, 0.5266], ["O", "4a", 0, 0.1508, 0.0029], ["O", "4a", 0, 0.2855, 0.6798], ["O", "4a", 0, 0.3001, 0.2057], ["O", "4a", 0, 0.3895, 0.7949], ["O", "4a", 0, 0.4073, 0.3028], ["O", "4a", 0, 0.4923, 0.7522]], "relaxed_in": "r²SCAN", "starting_structure": "a measured one from the Crystallography Open Database"}, "values": {"static_permittivity": "47.7 (with our DFT code's ε∞)", "lowest_optical_vibration_at_Γ_in_cm⁻¹": 49, "highest_vibration_at_Γ_without_the_longitudinal_shift_in_cm⁻¹": 860, "highest_vibration_at_Γ_with_the_longitudinal_shift_in_cm⁻¹": 869}, "notes_on_the_results": {"notes": ["The electronic permittivity wasn't repeated. The second code's run in finite fields stopped before its end.", "VASP calculated the Born charges from Berry phases, and the vibrations at Γ from displacements, in r²SCAN, for the crystal as our DFT code relaxed it.", "Born charges in e, as means over directions, with their range over an element's sites: Sr +2.44 to +2.76, Nb +6.54 to +6.74, O −2.93 to −2.21.", "Optical vibrations at Γ, without the longitudinal shift, run from 49 to 860 cm⁻¹, and number 63. The lowest one's kinetic energy is 41% Sr, 36% Nb and 23% O, and the highest one's 93% O. With our DFT code's electronic permittivity, the highest frequency with the field of a long polar wave is 869 cm⁻¹.", "With our DFT code's electronic part, whose mean is 4.36, VASP's charges and vibrations give a static permittivity of 75.4 along a, 32.5 along b and 35.1 along c, with a mean of 47.7. The polar vibrations' mean frequency, weighted by what each adds and taken over inverse squares, is 93 cm⁻¹."]}, "run_times": {"this_calculation": ["VASP, r²SCAN finite-field permittivity and Born charges with their ground state, unfinished (22 atoms, 144 k-points): 20 h on 32 vCPUs (AMD EPYC).", "VASP, r²SCAN forces in one displaced cell for Γ phonons, 44 runs (22 atoms, 189 k-points): 7.8 to 28 min each on 16 vCPUs, summing to 11 h.", "VASP, r²SCAN single point with Berry-phase polarisation, 45 runs (22 atoms, 144 k-points): 6.4 to 22 min each on 16 vCPUs, summing to 9.0 h.", "Together these used 953 vCPU-hours."]}}